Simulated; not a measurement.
{"formula": "CoMnP2O7", "space_group": "P1", "property": "electronic permittivity and Born charges", "method": {"name": "HSE06 perturbation theory, with the ions held, on the structure from r²SCAN+U (U = 2.3 eV on Co and 1.7 eV on Mn), in its magnetic order", "program": "dft", "known_error": "In our tests of HSE06 on 15 magnetic insulators, beside four in which it gave no value or didn't finish, the electronic permittivity was typically 6% from the measured one, and no crystal's mean error was much over 10%, except in two compounds of Eu, whose values were 20 and 51% too high."}, "notes": ["The indices and the reflectance, at normal incidence, hold well below the gap and above the vibrations, and the polarisability is by Clausius and Mossotti's relation. A single permittivity is a mean over directions, and the single index and the reflectance follow from the mean electronic permittivity. The principal indices are listed lowest first, and the birefringence is their spread.", "Tensors have x along a and y in the plane of a and b, and a Born tensor is that of the atom at its site's listed position, with a row for each direction of the field. An element's sites are numbered in the structure's order.", "The structure's stability wasn't tested in HSE06.", "The remaining notes are on the crystal's structure and ground state.", "In our tests on oxides, the gap in r²SCAN with a U missed measured ones by 0.5 eV on average, and was about as often too wide as too narrow.", "r²SCAN+U can choose the wrong magnetic order, or give one to a crystal that really has none.", "With a U, an order of the d orbitals can distort a crystal far more than it really does."], "structure": {"cell": {"a": 4.523, "b": 5.331, "c": 5.371, "alpha": 104.15, "beta": 97.62, "gamma": 97.77}, "sites": [["Co", "1a", 0, 0, 0], ["Mn", "1a", 0.0083, 0.3798, 0.6178], ["P", "1a", 0.411, 0.9018, 0.5361], ["P", "1a", 0.5932, 0.4679, 0.1055], ["O", "1a", 0.2167, 0.7808, 0.7037], ["O", "1a", 0.2377, 0.0511, 0.3769], ["O", "1a", 0.2931, 0.315, 0.9415], ["O", "1a", 0.4991, 0.6512, 0.3523], ["O", "1a", 0.7135, 0.0638, 0.6866], ["O", "1a", 0.7689, 0.6305, 0.96], ["O", "1a", 0.7861, 0.2983, 0.2243]], "relaxed_in": "r²SCAN+U (U = 2.3 eV on Co and 1.7 eV on Mn)", "starting_structure": "a calculated one from the Open Quantum Materials Database"}, "values": {"electronic_permittivity": 2.99, "refractive_index": 1.73, "principal_refractive_indices": [1.718, 1.727, 1.74], "birefringence": 0.022, "reflectance_below_the_gap": 0.071, "electronic_polarisability_Å3_per_formula_unit": 11.7, "electronic_permittivity_tensor": [[2.95, 0.01, 0.01], [0.01, 3.01, 0.02], [0.01, 0.02, 3.0]], "born_charges_e": [{"site": "Co", "mean": 2.41, "tensor": [[2.29, 0.01, 0.02], [-0.02, 2.54, 0.01], [0, -0.02, 2.41]]}, {"site": "Mn", "mean": 2.49, "tensor": [[2.27, 0.07, 0.12], [0.04, 2.6, -0.01], [0.08, -0.02, 2.59]]}, {"site": "P1", "mean": 3.93, "tensor": [[4.04, -0.16, -0.08], [-0.04, 3.93, 0.14], [-0.08, 0.35, 3.84]]}, {"site": "P2", "mean": 3.94, "tensor": [[4.03, -0.02, -0.21], [-0.05, 3.78, 0.26], [-0.08, 0.11, 4.0]]}, {"site": "O1", "mean": -1.78, "tensor": [[-1.74, -0.47, 0.57], [-0.42, -1.95, 0.16], [0.54, 0.24, -1.64]]}, {"site": "O2", "mean": -1.75, "tensor": [[-1.62, 0.59, -0.41], [0.55, -1.74, 0.41], [-0.37, 0.34, -1.88]]}, {"site": "O3", "mean": -1.82, "tensor": [[-2.04, -0.4, -0.55], [-0.47, -1.65, -0.22], [-0.63, -0.16, -1.77]]}, {"site": "O4", "mean": -2.06, "tensor": [[-1.74, 0.75, 1.0], [0.77, -1.91, -1.13], [1.03, -1.14, -2.52]]}, {"site": "O5", "mean": -1.81, "tensor": [[-2.07, -0.43, -0.54], [-0.49, -1.65, -0.16], [-0.64, -0.23, -1.72]]}, {"site": "O6", "mean": -1.77, "tensor": [[-1.66, -0.6, 0.43], [-0.54, -2.15, 0.26], [0.39, 0.31, -1.5]]}, {"site": "O7", "mean": -1.79, "tensor": [[-1.75, 0.67, -0.33], [0.67, -1.8, 0.28], [-0.25, 0.22, -1.81]]}]}, "ground_state": {"method": "r²SCAN+U", "program": "dft", "energy_above_hull_meV_per_atom": 2, "magnetic_order": "antiferromagnetic"}, "notes_on_the_results": {"notes": ["The remaining notes are on the crystal's structure and ground state.", "The crystal's structure is within 0.1 Å of space group C2.", "The crystal's relaxation began in space group C2 with 11 atoms in the primitive cell, and didn't keep that symmetry."]}, "run_times": {"this_property": ["HSE06 single point (22 atoms, 12 k-points, spin-polarised): 5.2 min on 16 vCPUs (AMD EPYC).", "HSE06 DFPT permittivity and Born charges with their ground state (22 atoms, 12 k-points, further k-points of its own for the field's response, spin-polarised): 7.9 min on 16 vCPUs (AMD EPYC).", "Together these used 3.5 vCPU-hours."]}}